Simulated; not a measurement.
{"property": "formation energy and charge levels of a defect in a 2D semiconductor or insulator", "host": "monolayer SnS₂ (1T)", "formula": "SnS2", "defect": "Co on a site of Sn", "symbol": "Co_Sn", "series": ["Atoms on a site of Sn, in monolayer SnS₂, with what is put in changing", "Monolayers with Co on the site of a cation, with the host changing"], "method": "Plane-wave PAW DFT in our DFT code, on a free-standing monolayer that repeats only in its plane, with no symmetry and no vibrations. r²SCAN+rVV10 made 81 rough relaxations in a cell of 36 sites at one k-point, from different sites, remade bonds, random moves and net spins, and from the lowest neutral shapes among 120 relaxations in a learned potential. The search had no starts from the learned potential PET-MAD. In 3,051 other cases its starts gave a neutral form over 0.1 eV (4% of a typical gap) below the other first starts' in 1.0%, and such a form of another defect in 2.4%. That test covered only neutral states. r²SCAN+rVV10 relaxed the lowest few at each charge in the main cell of 108 sites at Γ, and HSE06, which has no dispersion here, relaxed the lowest few of those, and each charge's shape at the next. r²SCAN+rVV10 also tried HSE06's lowest. rev-vdW-DF2 relaxed only r²SCAN+rVV10's lowest, or failing that HSE06's. Each of these three functionals has its own lattice, which is held. Forces were brought under 0.025 eV/Å. The charges from −2 to +2 were tried. The screened hybrid is a single point on HSE06's structure. It is r²SCAN with a share of exact exchange that follows the sheet's calculated screening, from 13% at short range to 100% at long range. Spin–orbit coupling is only in the values that name it, which are single points with any moment along the normal. Each listed charge's lowest state in the main cell was tested by our DFT code's search for lower electronic states. A charged cell is corrected to a lone defect by our own form of the dielectric-slab correction (after Komsa and others, Phys. Rev. X 4, 031044), with r²SCAN+rVV10's static polarisabilities and the far atoms' potentials.", "lab_check_and_known_error": "This kind missed its lab check for levels, sites and ionisation energies, and passed it for the type of doping. The levels were measured by tunnelling in Mo and W dichalcogenides on substrates, while these sheets are free, and are themselves uncertain by 0.1 to 0.35 eV. With spin–orbit shifts added, HSE06's one-electron levels missed 21 measured depths by 0.30 eV on average (14% of the gap, against a mark of 10%), mostly by being shallower, and ordered 87% of clearly different pairs rightly. Its charge transition levels missed 12 by 0.29 eV (15%), the screened hybrid's by 0.27 (14%), and both ordered only 55% rightly. HSE06 had the measured type of doping in 24 of 26 cases, and the site, shape or spin in 10 of 14, some of them measured on thicker crystals, and two hosts' ionisation energies missed by 3% on average. Before doubtful measurements were set aside those were 25 of 29, 10 of 15 and, for three hosts, 6%. No formation energy was checked against a measurement. In r²SCAN+rVV10, and mostly in Mo and W dichalcogenides, a cell about twice as large moved formation energies and levels by 0.02 eV on average (under 1% of the mean energy or gap), though a shallow carrier's can move by 0.2. In that functional VASP repeated 49 formation energies to 0.02 eV on average (0.7% of their mean size), and 99 levels to under 0.01 eV (0.3% of the gap). In 59 cases from across this kind, a search with three times the starts found an HSE06 state that was over 0.1 eV lower (4% of a typical gap) at 10 of 195 charges, by up to 0.85 eV, though at none in a Mo or W dichalcogenide.", "definitions": "A defect counts as named while its guests stay near their sites and no other atom leaves its own by most of a bond. Other defects of the same atoms, such as swaps, weren't searched in full. Charge transition levels are thermodynamic, between the lowest shapes and spins found at each charge, and include the weakly screened energy of charging a sheet in vacuum. Of the band gaps, only the screened hybrid's and G₀W₀'s have that energy too, so a level just beyond another method's edge (a negative depth) can be inside a free sheet's gap. The screened hybrid's depths can be a few tenths of an eV too large, as its gap is mostly wider than G₀W₀'s and lacks spin–orbit coupling. A substrate or a dielectric would narrow the gap, and make donors and acceptors shallower. A carrier spreads over the cell if its mean weight on the outer half of the atoms is over 60% of that on all. A charge that is only such a carrier isn't counted, and a method that doesn't hold a charge has no value for its levels. A defect that is positive at mid-gap acts as a donor, and one that is negative as an acceptor, while a neutral one may still be a deep trap. There two charges are given where a level lies within 0.1 eV, and a neutral defect's spread carrier counts as given up. The screening length is 2π times the in-plane polarisability. One-electron levels are Kohn–Sham eigenvalues above that method's valence band, aligned by the far atoms with no charge correction. They're among the ten bands on either side of the last filled one, less those that spread over the cell. Without spin or spin–orbit coupling each holds two electrons. HSE06's solid reservoirs have r²SCAN+rVV10's cells, which are scaled to its own minimum unless they hold layers, chains or molecules. In a limit that is rich in one of the host's elements, the monolayer sets the other's, and no further compound is considered. A method in which the monolayer is unstable against its elements has no such limits. Heights count from the bent sheet, and nearest atoms are in Å from the defect's middle, with z along the normal. Moments are Hirshfeld's. A small v is a vacancy.", "notes": ["The functionals differ over magnetic metals, and HSE06 suits them least, so formation energies from metallic Co are less sure, though the levels don't rest on that. In HSE06, r²SCAN+rVV10 and rev-vdW-DF2 that metal has 2.0, 1.7 and 1.6 μB, and a cohesion of 3.2, 4.9 and 5.2 eV an atom.", "In r²SCAN+rVV10 the level to the charge -2 lies well inside the conduction band, and isn't listed.", "In the screened hybrid the charge +2 isn't listed as stable, since it's the lowest only at Fermi levels where the perfect sheet itself traps carriers, or within 0.05 eV of those."], "host_values": {"lattice_constants_Å": {"HSE06": [3.66], "r²SCAN+rVV10": [3.655], "rev-vdW-DF2": [3.683]}, "bonds_in_HSE06_Å": {"Sn–S": [2.56]}, "band_gap_eV": {"HSE06": 2.52, "screened hybrid": 3.58, "r²SCAN+rVV10": 1.95, "rev-vdW-DF2": 1.48, "r²SCAN+rVV10 with spin–orbit coupling": 1.96, "G₀W₀ from r²SCAN, on HSE06's structure": 3.38}, "valence_band_from_the_vacuum_eV": {"HSE06": -7.44, "screened hybrid": -8.03, "r²SCAN+rVV10": -7.11, "rev-vdW-DF2": -6.95, "r²SCAN+rVV10 with spin–orbit coupling": -7.11}, "static_screening_length_in_r²SCAN+rVV10_Å": 46.2, "carriers_trapped_by_the_perfect_sheet": {"about": "In the same cells and methods, the sheet with no defect was searched for a pair of holes or of electrons that traps itself, from joined atoms and broken bonds, and in HSE06 for a single carrier, from a few distortions. A positive depth means that they are lower trapped than in the band, and a negative one that the state is metastable. No barrier to trapping was calculated, and none of this was checked against a measurement.", "states": [{"carriers": "two holes", "structure_in_HSE06": "Of the host's atoms, these have drawn together: S–S from 3.66 to 2.11 Å. Of the host's atoms, these have drawn apart: S–Sn from 2.56 to 3.73 Å and S–Sn from 2.56 to 3.74 Å. The sheet bends by 0.2 Å across the cell.", "transition": "(+2/0)", "above_the_valence_band_eV": {"HSE06": 0.08, "screened hybrid": 0.51, "r²SCAN+rVV10": -0.37}}]}, "formation_energy_eV_per_formula_unit": {"HSE06": -1.36, "r²SCAN+rVV10": -1.38, "rev-vdW-DF2": -1.11}}, "formation_energy_when_neutral_eV": {"from hcp Co and α-Sn": {"HSE06": 1.18, "r²SCAN+rVV10": 1.29, "rev-vdW-DF2": 0.97}, "on the two limits": "They are lower bounds, since a guest's own compounds with the host's elements may form first, which can raise them by several eV.", "Sn-rich, with Co from hcp Co": {"HSE06": 1.18, "r²SCAN+rVV10": 1.29, "rev-vdW-DF2": 0.97}, "S-rich, with Co from hcp Co": {"HSE06": -0.17, "r²SCAN+rVV10": -0.09, "rev-vdW-DF2": -0.14}}, "charge_with_the_Fermi_level_at_mid_gap": {"HSE06": "0 or -1", "screened hybrid": "0 or -1", "r²SCAN+rVV10": "-1", "rev-vdW-DF2": "-1"}, "charges_stable_within_the_gap": {"HSE06": [1, 0, -1], "screened hybrid": [1, 0, -1]}, "charge_transition_levels": [{"transition": "(+2/+1)", "from_the_vacuum_eV": {"HSE06": -7.74, "screened hybrid": -7.78, "r²SCAN+rVV10": -7.67, "rev-vdW-DF2": -7.66, "r²SCAN+rVV10 with spin–orbit coupling": -7.67}, "above_the_valence_band_eV": {"HSE06": -0.3, "screened hybrid": 0.24, "r²SCAN+rVV10": -0.56, "rev-vdW-DF2": -0.71, "r²SCAN+rVV10 with spin–orbit coupling": -0.56}, "below_the_conduction_band_eV": {"HSE06": 2.82, "screened hybrid": 3.34, "r²SCAN+rVV10": 2.51, "rev-vdW-DF2": 2.2, "r²SCAN+rVV10 with spin–orbit coupling": 2.52}, "notes_on_the_results": {"caution": ["In HSE06 and the screened hybrid the perfect sheet's own level for trapped holes is deeper than this one or within 0.2 eV of it, so in this step the defect holds them little better, if at all."]}}, {"transition": "(+1/0)", "from_the_vacuum_eV": {"HSE06": -6.31, "screened hybrid": -6.53, "r²SCAN+rVV10": -6.57, "rev-vdW-DF2": -6.38, "r²SCAN+rVV10 with spin–orbit coupling": -6.56}, "above_the_valence_band_eV": {"HSE06": 1.13, "screened hybrid": 1.5, "r²SCAN+rVV10": 0.54, "rev-vdW-DF2": 0.57, "r²SCAN+rVV10 with spin–orbit coupling": 0.55}, "below_the_conduction_band_eV": {"HSE06": 1.39, "screened hybrid": 2.08, "r²SCAN+rVV10": 1.41, "rev-vdW-DF2": 0.92, "r²SCAN+rVV10 with spin–orbit coupling": 1.41}}, {"transition": "(0/-1)", "from_the_vacuum_eV": {"HSE06": -6.26, "screened hybrid": -6.32, "r²SCAN+rVV10": -6.27, "rev-vdW-DF2": -6.34, "r²SCAN+rVV10 with spin–orbit coupling": -6.27}, "above_the_valence_band_eV": {"HSE06": 1.19, "screened hybrid": 1.7, "r²SCAN+rVV10": 0.85, "rev-vdW-DF2": 0.61, "r²SCAN+rVV10 with spin–orbit coupling": 0.84}, "below_the_conduction_band_eV": {"HSE06": 1.34, "screened hybrid": 1.88, "r²SCAN+rVV10": 1.11, "rev-vdW-DF2": 0.88, "r²SCAN+rVV10 with spin–orbit coupling": 1.11}}], "agreement_of_the_methods": "HSE06, r²SCAN+rVV10 and rev-vdW-DF2 agree on the sign of the formation energy from the elements, and span 0.32 eV, or 25% of the largest. HSE06, screened hybrid, r²SCAN+rVV10 and rev-vdW-DF2 agree on its charge at mid-gap, though a level lies close to there. From the vacuum, the 4 functionals' (+2/+1) levels span 0.12 eV, or 5% of HSE06's gap. From the vacuum, the 4 functionals' (+1/0) levels span 0.26 eV, or 10% of HSE06's gap. From the vacuum, the 4 functionals' (0/-1) levels span 0.08 eV, or 3% of HSE06's gap.", "states": [{"charge": 2, "method": "HSE06", "net_spin_μB": 1, "structure": "One Co lies 0.06 Å sideways from a site of Sn, with 6 S at 2.26 (×2), 2.29 (×2), 2.32 and 2.38 Å. Of the host's atoms, these have drawn together: S–S from 3.66 to 2.00 Å. Of the host's atoms, these have drawn apart: S–Sn from 2.56 to 3.65 Å (×2).", "largest_moments_μB": ["Co 1.40", "S -0.15", "S -0.08", "S -0.08", "S -0.06"], "Bader_charges_e": ["Co +0.90"], "one_electron_levels_in_the_gap_eV": {"HSE06": ["1.71: up, empty, 75% on S, 21% on Co", "1.81: up, empty, 67% on S, 29% on Co", "2.07: down, empty, 57% on Co, 31% on S, 11% on Sn", "2.28: down, empty, 63% on S, 24% on Co, 13% on Sn"], "r²SCAN+rVV10 with spin–orbit coupling": ["0.01: filled", "0.58: empty", "1.39: empty", "1.51: empty", "1.55: empty"]}, "charge_correction_eV": 2.39, "nearest_atoms": ["Co 0.00 0.00 0.01", "S -0.48 -1.43 -1.71", "S -1.48 0.30 -1.71", "S 1.57 -1.05 1.25", "S -0.12 1.88 1.25", "S 1.67 0.96 -1.29", "S -1.74 -1.01 1.28", "Sn 1.80 3.14 0.03", "Sn 3.62 -0.01 0.02", "Sn -2.01 -3.17 -0.02", "Sn -3.75 -0.15 -0.01", "Sn -1.87 3.38 0.21", "Sn 1.99 -3.31 0.20"]}, {"charge": 1, "method": "HSE06", "net_spin_μB": 0, "structure": "One Co lies on a site of Sn, with 6 S at 2.25 (×2), 2.29 (×2), 2.31 and 2.35 Å. Of the host's atoms, these have drawn together: S–S from 3.66 to 2.03 Å. Of the host's atoms, these have drawn apart: S–Sn from 2.56 to 3.63 Å (×2).", "Bader_charges_e": ["Co +0.82"], "one_electron_levels_in_the_gap_eV": {"HSE06": ["0.16: filled, 92% on S, 7% on Sn"], "r²SCAN+rVV10 with spin–orbit coupling": ["0.07 (×4): filled", "0.16 (×2): filled", "0.27 (×2): filled"]}, "charge_correction_eV": 0.59, "nearest_atoms": ["Co 0.00 0.00 -0.02", "S -0.48 -1.45 -1.68", "S -1.49 0.31 -1.68", "S 1.58 -1.00 1.30", "S -0.07 1.87 1.31", "S 1.66 0.96 -1.30", "S -1.70 -0.98 1.28", "Sn 1.79 3.10 0.03", "Sn 3.59 0.00 0.03", "Sn -3.67 -0.13 -0.05", "Sn -1.95 -3.11 -0.05", "Sn -1.80 3.34 0.29", "Sn 1.99 -3.23 0.29"], "next_states_found": [{"higher_by_eV": {"HSE06": 0.33}, "net_spin_μB": 2, "structure": "One Co lies 0.10 Å along the normal from a site of Sn, with 6 S at 2.31 (×2), 2.33 (×2), 2.57 and 2.62 Å. Of the host's atoms, these have drawn together: S–S from 3.66 to 2.00 Å. Of the host's atoms, these have drawn apart: S–Sn from 2.56 to 3.64 Å and S–Sn from 2.56 to 3.65 Å."}, {"higher_by_eV": {"HSE06": 0.36}, "net_spin_μB": 2, "structure": "One S lies 0.24 Å outwards and 1.08 Å sideways from a site of S, with 1 S at 2.04 Å, 1 Co at 2.28 Å and 1 Sn at 2.88 Å. From it, that site's other neighbours are 1 Sn at 3.89 Å. One Co lies 0.12 Å along the normal and 0.06 Å sideways from a site of Sn, with 6 S at 2.29 (×2), 2.38 (×2), 2.45 and 2.70 Å. Those two sites are 2.57 Å apart. Of the host's atoms, these have drawn apart: S–Sn from 2.56 to 3.52 Å."}]}, {"charge": 0, "method": "HSE06", "net_spin_μB": 1, "structure": "One Co lies on a site of Sn, with 6 S at 2.35 Å.", "largest_moments_μB": ["Co 1.60", "S -0.10", "S -0.10", "S -0.10", "S -0.10", "S -0.10", "S -0.10"], "Bader_charges_e": ["Co +0.96"], "one_electron_levels_in_the_gap_eV": {"HSE06": ["0.08: up, filled, 93% on S", "1.91 (×2): up, empty, 72% on S, 24% on Co", "2.51: down, empty, 59% on Co, 29% on S, 12% on Sn"], "r²SCAN+rVV10 with spin–orbit coupling": ["0.84: empty", "1.68 (×2): empty"]}, "nearest_atoms": ["Co 0.00 0.00 -0.01", "S 0.00 1.93 1.34", "S 1.67 -0.96 1.34", "S -1.67 -0.96 1.34", "S 0.00 -1.93 -1.34", "S 1.67 0.96 -1.34", "S -1.67 0.96 -1.34", "Sn -1.81 3.13 0.00", "Sn -3.62 0.00 0.00", "Sn 3.62 0.00 0.00", "Sn 1.81 3.14 0.00", "Sn -1.81 -3.13 0.00", "Sn 1.81 -3.13 0.00"], "next_states_found": [{"higher_by_eV": {"HSE06": 1.01}, "net_spin_μB": 1, "structure": "One Co lies on a site of Sn, with 6 S at 2.25 (×2), 2.29 (×2), 2.31 and 2.34 Å. Around a taken site of Sn, S–S has closed from 3.66 to 3.22 Å. Of the host's atoms, these have drawn together: S–S from 3.66 to 2.04 Å. Of the host's atoms, these have drawn apart: S–Sn from 2.56 to 3.53 Å and S–Sn from 2.56 to 3.65 Å."}]}, {"charge": -1, "method": "HSE06", "net_spin_μB": 0, "structure": "One Co lies on a site of Sn, with 6 S at 2.33 Å.", "Bader_charges_e": ["Co +0.87"], "one_electron_levels_in_the_gap_eV": {"HSE06": ["0.14 (×3): filled, 92% on S, 8% on Sn", "0.19 (×2): filled, 91% on S, 8% on Sn", "0.23: filled, 93% on S"], "r²SCAN+rVV10 with spin–orbit coupling": ["0.15 (×8): filled", "0.18 (×2): filled", "0.25 (×4): filled", "0.27 (×2): filled", "0.34 (×2): filled"]}, "charge_correction_eV": 0.61, "nearest_atoms": ["Co 0.00 0.00 0.00", "S 1.65 -0.95 1.34", "S -1.65 -0.95 1.35", "S 0.00 -1.90 -1.35", "S 0.00 1.90 1.35", "S 1.65 0.95 -1.35", "S -1.65 0.95 -1.35", "Sn -1.78 3.09 0.00", "Sn 1.78 -3.09 0.00", "Sn 3.56 0.00 0.00", "Sn 1.78 3.09 0.00", "Sn -3.57 0.00 0.00", "Sn -1.78 -3.09 0.00"], "next_states_found": [{"higher_by_eV": {"HSE06": 0.34}, "net_spin_μB": 2, "structure": "One Co lies on a site of Sn, with 6 S at 2.36 (×4) and 2.63 (×2) Å."}]}], "lowest_neutral_shapes_of_the_search": [{"method": "r²SCAN+rVV10, roughly, in the small cell", "above_the_lowest_eV": 0.0, "net_spin_μB": 1, "structure": "One Co lies on a site of Sn, with 6 S at 2.33 Å."}, {"method": "r²SCAN+rVV10, roughly, in the small cell", "above_the_lowest_eV": 0.91, "net_spin_μB": 3, "structure": "One Co lies 0.09 Å along the normal and 0.05 Å sideways from a site of Sn, with 6 S at 2.29, 2.31, 2.33, 2.35, 2.52 and 2.69 Å."}, {"method": "r²SCAN+rVV10, roughly, in the small cell", "above_the_lowest_eV": 1.23, "net_spin_μB": 3, "structure": "One Co lies 0.18 Å along the normal from a site of Sn, with 6 S at 2.37 (×2), 2.46 (×2), 2.49 and 2.59 Å. Of the host's atoms, these have drawn together: S–S from 3.66 to 2.09 Å. Of the host's atoms, these have drawn apart: S–Sn from 2.57 to 3.59 Å and S–Sn from 2.57 to 3.62 Å."}, {"method": "r²SCAN+rVV10, roughly, in the small cell", "above_the_lowest_eV": 1.6, "net_spin_μB": 3, "structure": "One Co lies 0.15 Å along the normal and 0.18 Å sideways from a site of Sn, with 6 S at 2.44, 2.48, 2.52 (×3) and 2.54 Å. Of the host's atoms, these have drawn together: S–S from 3.66 to 2.14 Å. Of the host's atoms, these have drawn apart: S–Sn from 2.57 to 3.66 Å and S–Sn from 2.57 to 3.69 Å."}], "run_times": ["r²SCAN+rVV10 single point in our DFT code (36 atoms): 12 s on 4 vCPUs (AMD EPYC).", "r²SCAN+rVV10 rough relaxations of the search, up to eight in turn, in our DFT code, 22 runs (36 atoms): 41 to 1,164 s each on 4 vCPUs (AMD EPYC 9755).", "relaxations with a learned potential, and not DFT (36 atoms): 5 s on one shared H100.", "r²SCAN+rVV10 single point in our DFT code, 6 runs (108 atoms): 35 to 242 s each on 16 vCPUs (AMD EPYC, AMD EPYC 9755, Intel Xeon 6975P-C).", "r²SCAN+rVV10 relaxation in our DFT code, 11 runs (108 atoms): 138 to 466 s each on 16 vCPUs (AMD EPYC 9755, Intel Xeon 6975P-C).", "HSE06 single point in our DFT code (108 atoms): 14 s on one H100.", "HSE06 relaxation in our DFT code, 11 runs (108 atoms): 13 to 34 s each on one H100.", "HSE06 search for a lower electronic state in our DFT code, 4 runs (108 atoms): 47 to 67 s each on one H100.", "r²SCAN+rVV10 search for a lower electronic state in our DFT code, 5 runs (108 atoms): 482 to 893 s each on 16 vCPUs (AMD EPYC 9755).", "screened hybrid single point in our DFT code (108 atoms): 28 s on one H200.", "screened hybrid single point with a search for a lower electronic state in our DFT code, 4 runs (108 atoms): 49 to 184 s each on one H100.", "rev-vdW-DF2 single point in our DFT code (108 atoms): 23 s on 16 vCPUs (AMD EPYC).", "rev-vdW-DF2 relaxation with a search for a lower electronic state in our DFT code, 4 runs (108 atoms): 85 to 363 s each on 16 vCPUs (AMD EPYC 9755, Intel Xeon 6975P-C).", "r²SCAN+rVV10 spin–orbit single point in our DFT code (108 atoms): 14 s on one H200.", "r²SCAN+rVV10 spin–orbit single point with a search for a lower electronic state in our DFT code, 4 runs (108 atoms): 19 to 37 s each on one H100."]}